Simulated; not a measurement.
{"material": "amorphous SiO₂/largely crystalline HfO₂ with an oxide layer of 75% Eu and 25% Pr", "family": "dipole layers between amorphous silica and largely crystalline hafnia", "design": {"dopant": "Eu", "codopant": "Pr", "share": 25}, "added_cations_1e14_per_cm2": {"Eu": 5.44, "Pr": 1.81}, "method": "Learned potentials made this structure. NEP89 quenched the two films, and PET-MAD relaxed them, and then, with every mass set to 25 u, melted the middle of the stack at 5000 K, held it at 3200 K for 4.5 ps, cooled it to 1400 K in 9 ps and then to 100 K, and relaxed it. r²SCAN in VASP at 420 eV (PAW, Γ point, dipole correction) then relaxed it for up to 12 steps, towards 0.12 eV/Å. Atoms tagged 0 stayed where the potentials put them, and those tagged 2 moved as one body. A threshold shift is the vacuum step of a blank, which is the same stack with a layer of HfO₂, less this stack's. The learned potential is poor for open 4f shells, so it melted Y in place of Eu, and only the DFT relaxation tells the two apart. There Eu is trivalent, with its 4f electrons held in the core, so their levels are left out of the gap. The learned potential is poor for open 4f shells, so it melted La in place of Pr, and only the DFT relaxation tells the two apart. There Pr is trivalent, with its 4f electrons held in the core, so their levels are left out of the gap. Our DFT code has no PAW file of Eu, Gd or Yb with 4f in the core, so VASP calculated these cells. The undoped ones are our DFT code's.", "check_against_measurements": "This method missed its check: for six elements, differences between mean shifts were 0.32 V off, where 0.25 was allowed and predicting no change gives 0.44. That supports a large change's direction, and not its size. The other quantities are unchecked. No measured shift was compared for Eu. No measured shift was compared for Pr.", "limits": "There is no silicon channel, gate metal or fixed charge, and the layer was put at the interface by hand. The potentials have no explicit long-range electrostatics. PET-MAD's energies favour large dipoles more than r²SCAN's do, so it probably exaggerates differences between layers. The slab's free faces can set its gap. The melt's height is fixed by an assumed volume for each oxide, which the added thickness mostly repeats.", "note": "This is one small glass. Its step scatters from glass to glass by 0.6 to 1.2 V, depending on the layer, so only the mean of many is a prediction. A state's shares are of its weight inside VASP's PAW spheres, and another division would give other shares.", "caution": "Some of these results are doubtful; see the notes after them.", "zero_of_the_shifts": "The blank only adds HfO₂ to HfO₂, which should shift nothing, yet its vacuum step lies 0.26 ± 0.05 V from that of the stack with no layer, for an unknown cause. So the zero of these shifts is unsure by about that much, and those from the blank were mostly more negative than the measured ones.", "threshold_shift_of_all_cells_V": {"mean": -0.383, "standard_error": 0.066, "cells": 128, "mean_from_the_stack_with_no_layer": -0.118}, "r2SCAN": {"vacuum_step_hafnia_less_silica_eV": -2.03, "slab_gap_eV": 3.469, "highest_filled_state_shares": {"O": 0.93, "Si": 0.0, "Hf": 0.0, "Pr": 0.03, "Eu": 0.03}, "lowest_empty_state_shares": {"O": 0.14, "Si": 0.0, "Hf": 0.83, "Pr": 0.0, "Eu": 0.03}, "threshold_shift_V": 0.445, "largest_force_left_eV_per_angstrom": 0.099, "dopants": {"Eu": {"effective_coordination_number": 5.01, "oxygen_bond_angstrom": 2.31, "share_of_its_oxygens_on_Si": 0.65, "share_of_its_oxygens_on_Hf": 0.42}, "Pr": {"effective_coordination_number": 5.29, "oxygen_bond_angstrom": 2.407, "share_of_its_oxygens_on_Si": 0.45, "share_of_its_oxygens_on_Hf": 0.45}}, "Si_O_Si_bridges": 39, "oxygens_on_one_Si": 18, "O_O_bonds": 0}, "structure_from_the_learned_potentials": {"cell_angstrom": [10.5, 10.5, 29.0], "elements": "O O Si O O O O Si O O O Si O O O Si O Si Si O O O O O O O Si O Si Si O O O Si O O Si O Si O Si O O O O Si O O Si O Si O O O O Si O O Si O O Si Si O O Si Si O Si Si O O O Hf O Hf O Hf Hf Hf Hf Hf O O O O O Hf O O O O O O O Hf O Hf O Hf O Hf O O Hf O Hf O Hf O O O Hf O O O O Hf O O O O O Hf O Hf Hf O O O Hf O Hf O O O O Hf O Hf O O O O Pr O O Eu Eu O O Pr Eu O O O Eu O O O O O Eu Eu", "tags": "01110110011110011111010011011001010100000110011000001100011110110000110111122212122222121112121122212221112212111122212212121121121111112222212111111111111111111111", "positions_angstrom": [[8.967, 6.445, 8.068], [10.184, 1.271, 13.012], [1.842, 4.034, 11.942], [5.021, 6.883, 9.51], [9.405, 0.626, 7.954], [10.295, 7.553, 14.496], [9.233, 4.987, 10.231], [9.169, 3.607, 6.199], [5.308, 5.463, 5.24], [9.992, 9.177, 12.431], [7.969, 8.678, 13.951], [9.282, 7.96, 13.277], [6.392, 2.806, 9.683], [7.286, 8.563, 7.831], [1.901, 3.538, 7.481], [1.022, 1.654, 13.896], [9.61, 0.653, 10.561], [2.061, 4.339, 8.899], [8.795, 0.035, 9.301], [2.976, 9.659, 9.747], [4.008, 9.13, 7.32], [3.648, 4.715, 9.042], [6.119, 5.39, 7.673], [0.86, 5.498, 8.741], [5.371, 1.198, 11.33], [8.449, 4.004, 12.557], [3.455, 10.267, 8.316], [0.461, 4.875, 12.24], [5.619, 4.046, 15.413], [6.698, 5.622, 6.121], [3.082, 10.198, 5.158], [1.987, 0.374, 14.103], [2.336, 0.606, 7.492], [7.302, 10.197, 13.841], [7.866, 4.524, 5.774], [0.254, 2.25, 15.24], [9.377, 0.523, 6.327], [7.292, 7.122, 5.765], [1.704, 3.716, 5.878], [3.676, 7.601, 5.025], [1.979, 0.696, 5.897], [4.28, 3.653, 16.31], [9.875, 4.954, 15.408], [3.804, 6.419, 7.205], [4.608, 0.813, 8.839], [0.077, 6.381, 15.684], [7.199, 0.28, 9.474], [8.884, 2.026, 5.874], [8.414, 7.812, 8.742], [9.402, 3.874, 7.784], [4.685, 5.792, 8.396], [0.396, 0.261, 5.749], [1.768, 3.6, 10.338], [3.776, 8.864, 16.461], [2.661, 4.949, 5.315], [9.754, 5.168, 8.689], [0.123, 4.007, 5.516], [3.149, 4.892, 12.289], [9.452, 0.192, 12.081], [5.471, 8.055, 11.746], [7.562, 7.328, 10.072], [7.172, 8.71, 6.197], [9.414, 5.126, 11.841], [1.735, 6.42, 15.575], [8.358, 9.813, 5.828], [4.127, 9.036, 5.704], [3.829, 6.07, 5.622], [2.122, 2.226, 5.321], [6.12, 6.993, 10.701], [5.887, 1.282, 9.757], [5.762, 9.239, 5.532], [9.357, 8.978, 9.28], [5.164, 5.624, 15.05], [7.27, 3.271, 18.415], [7.031, 3.737, 16.287], [3.859, 9.491, 22.44], [0.357, 5.609, 23.92], [2.106, 1.654, 23.544], [3.774, 8.536, 18.731], [7.354, 4.247, 22.45], [5.612, 5.892, 19.859], [2.107, 6.906, 23.548], [9.097, 5.657, 21.969], [7.359, 8.054, 23.975], [9.095, 0.406, 21.957], [0.357, 8.052, 23.971], [3.854, 9.801, 20.352], [0.356, 4.243, 22.446], [5.434, 9.828, 18.424], [0.255, 1.736, 19.631], [5.579, 1.891, 18.059], [5.61, 8.376, 22.16], [7.852, 0.26, 12.414], [2.106, 5.656, 21.965], [0.273, 9.62, 16.476], [0.475, 8.476, 18.376], [7.354, 2.802, 23.973], [7.356, 9.492, 22.441], [9.103, 3.13, 22.157], [9.199, 5.603, 19.86], [9.106, 8.376, 22.157], [0.356, 9.492, 22.442], [7.351, 0.36, 23.915], [0.454, 4.524, 20.294], [7.096, 8.578, 18.56], [2.385, 1.93, 18.094], [9.102, 1.656, 23.543], [5.605, 3.13, 22.159], [2.065, 0.73, 19.818], [5.608, 5.658, 21.967], [3.898, 1.829, 20.095], [0.224, 6.995, 19.783], [8.991, 10.457, 16.531], [6.08, 3.326, 14.021], [3.858, 0.357, 23.914], [2.108, 3.127, 22.154], [0.357, 2.8, 23.966], [9.154, 0.576, 19.845], [5.604, 0.407, 21.955], [3.857, 8.051, 23.971], [5.609, 4.53, 18.407], [2.107, 8.377, 22.156], [7.327, 4.474, 20.298], [5.608, 6.906, 23.553], [3.836, 7.018, 20.154], [3.932, 3.18, 18.512], [5.605, 1.652, 23.544], [3.191, 8.184, 13.387], [2.435, 4.654, 18.113], [0.349, 0.359, 23.913], [5.597, 0.737, 19.893], [5.736, 10.203, 14.141], [2.099, 5.831, 19.832], [5.43, 7.273, 18.223], [2.098, 9.744, 18.482], [9.009, 4.316, 18.321], [7.354, 5.61, 23.931], [9.106, 6.907, 23.553], [3.854, 2.799, 23.973], [3.857, 4.243, 22.447], [2.104, 0.404, 21.961], [3.84, 4.488, 20.267], [3.857, 5.609, 23.922], [0.323, 9.762, 20.295], [3.902, 9.862, 11.804], [9.059, 9.466, 18.457], [7.583, 6.917, 19.582], [6.311, 3.418, 11.735], [1.992, 8.869, 15.024], [7.244, 9.398, 16.668], [8.841, 1.581, 17.671], [0.476, 3.129, 17.597], [5.269, 10.437, 16.272], [8.051, 0.766, 14.906], [10.141, 7.025, 17.113], [6.041, 5.596, 11.57], [3.543, 5.955, 16.625], [7.424, 1.782, 19.89], [1.806, 2.733, 12.945], [9.007, 6.619, 12.418], [2.253, 7.23, 18.201], [7.241, 9.72, 20.264], [8.626, 3.258, 14.655], [4.416, 6.438, 13.044]]}, "structure_after_r2SCAN": {"cell_angstrom": [10.5, 10.5, 29.0], "elements": "O O Si O O O O Si O O O Si O O O Si O Si Si O O O O O O O Si O Si Si O O O Si O O Si O Si O Si O O O O Si O O Si O Si O O O O Si O O Si O O Si Si O O Si Si O Si Si O O O Hf O Hf O Hf Hf Hf Hf Hf O O O O O Hf O O O O O O O Hf O Hf O Hf O Hf O O Hf O Hf O Hf O O O Hf O O O O Hf O O O O O Hf O Hf Hf O O O Hf O Hf O O O O Hf O Hf O O O O Pr O O Eu Eu O O Pr Eu O O O Eu O O O O O Eu Eu", "tags": "01110110011110011111010011011001010100000110011000001100011110110000110111122212122222121112121122212221112212111122212212121121121111112222212111111111111111111111", "positions_angstrom": [[8.967, 6.445, 8.068], [10.232, 1.143, 13.028], [1.851, 3.969, 11.879], [5.032, 6.907, 9.484], [9.405, 0.626, 7.954], [10.31, 7.398, 14.415], [9.222, 4.931, 10.207], [9.169, 3.607, 6.199], [5.308, 5.463, 5.24], [10.055, 9.076, 12.4], [7.989, 8.573, 13.872], [9.308, 7.856, 13.212], [6.413, 2.75, 9.585], [7.286, 8.563, 7.831], [1.901, 3.538, 7.481], [1.106, 1.571, 13.846], [9.706, 0.61, 10.538], [2.056, 4.336, 8.888], [8.84, 0.01, 9.296], [2.96, 9.651, 9.73], [4.008, 9.13, 7.32], [3.64, 4.733, 9.061], [6.119, 5.39, 7.673], [0.86, 5.498, 8.741], [5.412, 1.152, 11.29], [8.472, 3.929, 12.5], [3.455, 10.267, 8.316], [0.491, 4.833, 12.196], [5.653, 3.858, 15.289], [6.698, 5.622, 6.121], [3.082, 10.198, 5.158], [2.126, 0.333, 14.017], [2.336, 0.606, 7.492], [7.314, 10.082, 13.706], [7.866, 4.524, 5.774], [0.365, 2.119, 15.212], [9.377, 0.523, 6.327], [7.292, 7.122, 5.765], [1.704, 3.716, 5.878], [3.676, 7.601, 5.025], [1.979, 0.696, 5.897], [4.308, 3.471, 16.169], [9.98, 4.769, 15.356], [3.804, 6.419, 7.205], [4.608, 0.813, 8.839], [0.14, 6.222, 15.582], [7.245, 0.238, 9.485], [8.884, 2.026, 5.874], [8.414, 7.812, 8.742], [9.402, 3.874, 7.784], [4.685, 5.792, 8.396], [0.396, 0.261, 5.749], [1.756, 3.533, 10.288], [3.802, 8.698, 16.317], [2.661, 4.949, 5.315], [9.754, 5.168, 8.689], [0.123, 4.007, 5.516], [3.193, 4.778, 12.203], [9.524, 0.094, 12.036], [5.502, 8.105, 11.702], [7.588, 7.361, 10.082], [7.172, 8.71, 6.197], [9.438, 5.055, 11.803], [1.791, 6.282, 15.435], [8.358, 9.813, 5.828], [4.127, 9.036, 5.704], [3.829, 6.07, 5.622], [2.122, 2.226, 5.321], [6.134, 7.036, 10.664], [5.921, 1.226, 9.716], [5.762, 9.239, 5.532], [9.395, 8.956, 9.26], [5.265, 5.445, 14.927], [7.29, 3.167, 18.26], [7.059, 3.586, 16.175], [3.872, 9.388, 22.219], [0.371, 5.506, 23.699], [2.119, 1.551, 23.322], [3.775, 8.425, 18.555], [7.368, 4.144, 22.229], [5.629, 5.779, 19.659], [2.121, 6.803, 23.327], [9.11, 5.554, 21.747], [7.372, 7.951, 23.754], [9.108, 0.303, 21.736], [0.37, 7.949, 23.75], [3.856, 9.691, 20.156], [0.37, 4.14, 22.224], [5.428, 9.71, 18.254], [0.282, 1.609, 19.439], [5.604, 1.782, 17.911], [5.623, 8.273, 21.938], [7.914, 0.139, 12.306], [2.119, 5.553, 21.744], [0.235, 9.494, 16.346], [0.481, 8.37, 18.224], [7.368, 2.698, 23.752], [7.37, 9.39, 22.219], [9.117, 3.027, 21.935], [9.212, 5.513, 19.655], [9.119, 8.273, 21.935], [0.369, 9.388, 22.221], [7.365, 0.256, 23.693], [0.464, 4.42, 20.087], [7.086, 8.469, 18.367], [2.424, 1.805, 17.915], [9.116, 1.553, 23.321], [5.618, 3.027, 21.938], [2.091, 0.618, 19.61], [5.622, 5.555, 21.746], [3.92, 1.71, 19.912], [0.231, 6.886, 19.624], [8.971, 10.326, 16.399], [6.093, 3.08, 13.939], [3.872, 0.254, 23.692], [2.122, 3.024, 21.932], [0.37, 2.697, 23.745], [9.169, 0.478, 19.639], [5.617, 0.304, 21.734], [3.871, 7.948, 23.75], [5.611, 4.421, 18.224], [2.12, 8.274, 21.935], [7.334, 4.371, 20.101], [5.622, 6.802, 23.332], [3.853, 6.895, 19.95], [3.94, 3.056, 18.342], [5.618, 1.549, 23.322], [3.146, 8.14, 13.213], [2.436, 4.526, 17.952], [0.362, 0.256, 23.692], [5.617, 0.622, 19.699], [5.742, 10.107, 13.965], [2.096, 5.72, 19.638], [5.433, 7.158, 18.044], [2.115, 9.635, 18.28], [9.02, 4.19, 18.16], [7.367, 5.507, 23.709], [9.119, 6.804, 23.331], [3.867, 2.696, 23.752], [3.87, 4.14, 22.226], [2.117, 0.301, 21.739], [3.857, 4.376, 20.076], [3.87, 5.506, 23.701], [0.337, 9.652, 20.09], [3.912, 9.858, 11.758], [9.048, 9.344, 18.294], [7.595, 6.798, 19.365], [6.293, 3.404, 11.643], [1.969, 8.757, 14.898], [7.221, 9.308, 16.512], [8.863, 1.465, 17.513], [0.492, 3.033, 17.447], [5.209, 10.417, 16.09], [8.045, 0.643, 14.787], [10.19, 6.876, 17.005], [6.075, 5.628, 11.507], [3.652, 5.858, 16.51], [7.443, 1.664, 19.715], [1.803, 2.674, 12.878], [9.002, 6.538, 12.352], [2.24, 7.134, 18.062], [7.24, 9.607, 20.067], [8.674, 3.075, 14.55], [4.42, 6.395, 12.968]]}, "notes_on_the_results": {"known_limit": "Where our DFT code holds a lanthanide's 4f shell in the core, it uses pslibrary's PAW files with an added f projector. That projector was set by agreement with VASP, so a repeat in VASP isn't wholly independent. "}, "run_times": ["melt and quench of 2 cells with the learned potential PET-MAD, 64 runs (164 atoms): 2,054 to 5,279 s each on 4 vCPUs (AMD EPYC, Intel Xeon).", "r²SCAN relaxation in VASP, 128 runs (164 atoms): 1,186 to 5,922 s each on 16 vCPUs (AMD EPYC, Intel Xeon).", "HSE06 single point in VASP, 4 runs (164 atoms): 1,214 to 2,394 s each on 16 vCPUs (AMD EPYC)."]}